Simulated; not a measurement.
{"formula": "K2NaFeO3", "space_group": "Cmme", "property": "altermagnetism and spin splitting", "method": {"name": "r²SCAN+U (U = 2.5 eV on Fe)", "program": "dft", "known_error": "Its classing of a given order agreed with a second analysis for all 137 antiferromagnets in our tests, so it is as sure as the calculated order and structure."}, "notes": ["In the calculated order, spins are opposed in all of the Fe–Fe pairs at 3.81 Å and in none at 5.43 Å. The real crystal's pattern can be another.", "The remaining notes are on the crystal's structure and ground state.", "In our tests on oxides, the gap in r²SCAN with a U missed measured ones by 0.5 eV on average, and was about as often too wide as too narrow.", "r²SCAN+U can choose the wrong magnetic order, or give one to a crystal that really has none."], "values": {"is_altermagnet": false, "largest_spin_moment_within_a_sphere_μB": 3.66}, "structure": {"cell": {"a": 6.209, "b": 10.982, "c": 6.671}, "sites": [["K", "4a", 0.25, 0, 0], ["K", "4g", 0, 0.25, 0.3433], ["Na", "4b", 0.25, 0, 0.5], ["Fe", "4g", 0, 0.25, 0.8342], ["O", "4e", 0.25, 0.25, 0], ["O", "8m", 0, 0.1063, 0.6862]], "relaxed_in": "r²SCAN+U (U = 2.5 eV on Fe)", "starting_structure": "a calculated one from the Materials Project"}, "ground_state": {"method": "r²SCAN+U", "program": "dft", "energy_above_hull_meV_per_atom": 0, "magnetic_order": "antiferromagnetic"}, "notes_on_the_results": {"notes": ["It isn't an altermagnet, since a translation takes one spin's atoms to the other's, which makes the two spins' bands the same at every k-point. None of the orders that were searched is one."]}}